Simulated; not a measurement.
{"formula": "NiSnTe", "space_group": "Pca2_1", "property": "orbital make-up of the electronic states", "method": {"name": "r²SCAN, with Löwdin's projections of the states", "program": "our DFT code", "known_error": "In our tests on 61 crystals, our DFT code and VASP agreed within 0.05 eV on a centre and 1 point on a share nine times in ten, but another choice of orbitals often changes a share by 10 to 60% of itself, and typically moves a centre by 0.1 eV, or by 0.3 for an early metal's d and 0.7 for a metal's p."}, "notes": ["Our DFT code projects the states on free atoms' orbitals, made orthogonal by Löwdin's method, and our own script averages over energy, so counts and shares are approximate.", "A shell's centre is the mean energy of the middle 80% of its filled states, over all its element's atoms, and its marks are the means around their 10% and 90% points. Its count includes its share of the bonds, so a formally empty shell has one too.", "Energies are from the Fermi level, and states are counted down to −12 eV, or −17 for Sn 5s, Sn 5p, Te 5s and Te 5p. A shell may have gaps between its marks, so its centre is a mean and needn't be a level. Weight in a distant band can pull a mark far out, and the centre too.", "Densities of states are of both spins, and are converged to about 5%, except beside narrow peaks and in dips. Those at the Fermi level are averaged over about 0.1 eV, so beside a steep edge they take in its tail.", "The rest of the states lies in shells that aren't named, such as most elements' outer s, or in no orbital, as between the atoms. Most metals' empty p shells aren't projected on, so their neighbours' counts and shares take in part of that weight.", "These states are calculated without spin–orbit coupling, which would split Sn 5p and Te 5p."], "structure": {"cell": {"a": 6.316, "b": 6.317, "c": 6.313}, "sites": [["Ni", "4a", 0.0034, 0.245, 0], ["Sn", "4a", 0.1376, 0.616, 0.1357], ["Te", "4a", 0.129, 0.124, 0.3679]], "relaxed_in": "r²SCAN", "starting_structure": "a calculated one from the Alexandria database"}, "values": {"filled_shells": {"Ni 3d": {"electrons_per_atom": 8.9, "centre_eV": -1.98, "lower_mark_eV": -3.3, "upper_mark_eV": -1.2}, "Sn 5s": {"electrons_per_atom": 1.6, "centre_eV": -6.92, "lower_mark_eV": -9.3, "upper_mark_eV": -2.8}, "Sn 5p": {"electrons_per_atom": 2.5, "centre_eV": -3.1, "lower_mark_eV": null, "upper_mark_eV": -0.7}, "Te 5s": {"electrons_per_atom": 1.8, "centre_eV": -11.6, "lower_mark_eV": -13.0, "upper_mark_eV": -6.4}, "Te 5p": {"electrons_per_atom": 4.3, "centre_eV": -3.37, "lower_mark_eV": -6.4, "upper_mark_eV": -0.7}}, "states_at_the_fermi_level_per_eV_per_atom": 0.21, "mean_states_per_eV_per_atom_in_ranges_from_the_fermi_level": {"−1.5 to 0 eV": 0.81, "−0.3 to 0 eV": 0.28, "0 to 0.3 eV": 0.14, "0 to 1.5 eV": 0.35}, "shares_at_the_fermi_level_percent": {"Te 5p": 37, "Ni 3d": 32, "Sn 5p": 20, "Sn 5s": 4, "Te 5s": 1, "the rest": 6}, "states_at_the_fermi_level_per_eV_per_atom_of_its_element": {"Ni 3d": 0.2, "Sn 5s": 0.027, "Sn 5p": 0.12, "Te 5s": 0.009, "Te 5p": 0.23}}, "ground_state": {"method": "r²SCAN", "program": "our DFT code", "energy_above_hull_meV_per_atom": 48, "magnetic_order": "none"}, "notes_on_the_results": {"notes": ["Part of Sn 5p lies far down, among the s bands, which pull its lower mark down to −8.5 eV, so that isn't given as a value.", "Within 1.5 eV of the Fermi level the density of states, per eV and atom and averaged over about 0.1 eV, is highest (1.51) at −1.30 eV. It stays above half of that from −2.93 to −1.02 eV, which reaches beyond those 1.5 eV. Within 1.5 eV of the Fermi level it is lowest (0.13) at +0.10 eV.", "The remaining notes are on the crystal's structure and ground state.", "Another structure of this formula, one built by analogy in space group Pbca, lies 43 meV per atom below the crystal."]}, "run_times": {"this_property": ["Our DFT code, r²SCAN single point with density of states (12 atoms, 6×6×6 k-mesh, 11×11×11 k-mesh for the density of states): 60 s on 16 vCPUs (AMD EPYC)."]}}